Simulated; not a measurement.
{"formula": "Ag2SnSeS2", "space_group": "Cmc2_1", "property": "point defect", "of": {"defect": "Sb on Sn's site"}, "method": {"name": "DD-RSH-CAM supercell at one k-point, with the atoms held where r²SCAN+rVV10 left them after a search in PBEsol, and corrected for its size", "program": "VASP 6.6.1, with our DFT code for the band gap and the permittivities, and pydefect 0.10.1 for the correction", "known_error": "Seventeen donors' levels were 0.19 eV from measured ones on average, but the six deeper than 0.1 eV were 0.4 off and the worst 1.7."}, "notes": ["Those differ slightly, which adds to the error of any difference between the runs, and can by itself fail a check.", "Charges from +1 to −1 were calculated, in a supercell of 48 atoms whose images lie 9.9 Å apart. There, at one mean-value k-point, away from Γ, VASP relaxed twelve defect structures with PBEsol, and then, with r²SCAN+rVV10, the best at each charge that the defect held. A relaxation stops, often at its first step in the second functional, once it is predicted to gain under 4 meV more in the first or 8 meV in the second, and that gain is counted. One that runs out of steps may have up to 50 meV left. The size correction (after Kumagai and Oba) uses a static permittivity of 9.7 to 12.4 by axis, from our DFT code's perturbation theory with r²SCAN. That functional gives this crystal a direct gap of only 0.46 eV, so the permittivity is a rough one, from a coarse k-mesh that avoids the points of high symmetry.", "VASP then ran DD-RSH-CAM on three of the defect's structures and on the perfect cell, with the atoms held. Those are the states that were stable in r²SCAN or might become so, and the hybrid hasn't tested any other charge. The valence-band top is the perfect cell's highest level, moved by r²SCAN's step from its k-point to the true top, and the gap of 1.4 eV is DD-RSH-CAM's by our DFT code. These values leave out spin–orbit coupling, which hardly changes the ground state's gap. DD-RSH-CAM's share of exact exchange falls from 100% at short range to 12% at long range, which is the inverse of the crystal's electronic permittivity, and is half way between at 0.4 Å.", "Only the nearest neighbours are listed, so longer bonds may be left out.", "The remaining notes are on the crystal's structure and ground state.", "r²SCAN+rVV10 puts Cu's and Ag's filled d levels too high, so such a compound's gap is typically 0.6 to 1.1 eV too narrow, and can close."], "caution": "Some of these results are doubtful; see the notes after them.", "structure": {"cell": {"a": 12.276, "b": 7.176, "c": 6.844}, "sites": [["Ag", "8b", 0.174, 0.1447, 0], ["Sn", "4a", 0, 0.3287, 0.4623], ["Se", "4a", 0, 0.3275, 0.8449], ["S", "8b", 0.164, 0.1797, 0.3644]], "relaxed_in": "r²SCAN+rVV10", "starting_structure": "a calculated one from the Alexandria database"}, "values": {"host_band_gap_eV": 1.35, "stable_charges": [1, -1], "further_charges_may_be_stable": true, "transition_levels": [{"charges": "+1/-1", "above_valence_band_eV": 0.82, "below_conduction_band_eV": 0.53}]}, "ground_state": {"method": "r²SCAN+rVV10", "program": "our DFT code", "energy_above_hull_meV_per_atom": 40, "magnetic_order": "none"}, "repeats": [{"of": "the study of a defect in DD-RSH-CAM", "report": ["Our DFT code repeated one DD-RSH-CAM run for each charge that counts, on the structure that was picked from VASP's runs, with its own PAW files. Counting from the valence-band top, it has (+1/−1) at 0.80 eV (0.82 eV). VASP's values are in brackets. The gap, the step from the supercell's k-point to the true valence-band top and the permittivity weren't repeated. Our DFT code's orbitals weren't examined, so VASP's runs decide which states count."], "run_times": {"this_calculation": ["Our DFT code, DD-RSH-CAM single point, 4 runs (48 atoms, 1 k-point): from 4.8 min to 12 min (spin-polarised) on 16 vCPUs (Intel Xeon), summing to 29 min.", "pydefect, finite-size charge corrections, 2 runs: 2 s each on 4 vCPUs (AMD EPYC).", "Our DFT code, r²SCAN+rVV10 single point with band energies (12 atoms, 64 k-points, bands at 26 k-points): 50 s on 4 vCPUs (Intel Xeon).", "Together these used 7.7 vCPU-hours."]}}], "notes_on_the_results": {"notes": ["As the Fermi level rises through the gap, the defect's charge goes from +1 to −1. (+1/−1) lies 0.82 eV above the valence-band top and 0.53 eV below the conduction-band bottom. It takes more than one electron at once, but there the charge 0 lies 0.03 eV higher, so near that a negative U isn't shown.", "Counting from the valence-band top, the study from r²SCAN+rVV10's energies, in HSE06's gap of 1.0 eV, has (+1/0) at 0.53 eV; (0/−1) at 0.55 eV. That puts (+1/0) 0.51 eV and (0/−1) 0.49 eV below HSE06's conduction-band bottom.", "At a charge of +1, it has 2 S at 2.37 Å and 2 Se at 2.60 to 2.64 Å, where Sn had 2 S at 2.38 Å and 2 Se at 2.61 Å. At a charge of −1, it has 2 S at 2.43 Å and 1 Se at 2.67 Å, where Sn had 2 S at 2.38 Å and 2 Se at 2.61 Å (of which 1 Se is now 3.36 Å away), and one Se atom has moved 1.0 Å away from the defect's site.", "At a charge of −1, DD-RSH-CAM leaves a force of 1.0 eV/Å, net of any in the perfect cell, on an atom, so that state might gain up to some tenths of an eV by relaxing."]}, "run_times": {"this_property": ["Our DFT code, r²SCAN DFPT permittivity and Born charges with their ground state (12 atoms, 128 k-points, further k-points of its own for the field's response): 89 s on 16 vCPUs (AMD EPYC).", "Our DFT code, RPA@r²SCAN dielectric matrix at one q-point with its ground state (12 atoms, 4 k-points, 1,258 empty bands, 150 eV screening cutoff): 30 s on 16 vCPUs (AMD EPYC).", "Our DFT code, DD-RSH-CAM single point (12 atoms, 64 k-points): 2.0 min on 16 vCPUs (AMD EPYC).", "Our DFT code, DD-RSH-CAM's screened stand-in single point with band energies (12 atoms, 64 k-points, bands at 1 k-point): 3.3 min on 16 vCPUs (AMD EPYC).", "Our DFT code, r²SCAN single point, 2 runs (12 atoms): 15 s (36 k-points) and 34 s (128 k-points) on 4 vCPUs (AMD EPYC).", "Our DFT code, r²SCAN single point with band energies (12 atoms, 96 k-points, bands at 92 k-points): 16 s on 16 vCPUs (AMD EPYC).", "Our DFT code, r²SCAN single point with band energies (12 atoms, 96 k-points, bands at 4 k-points): 20 s on 4 vCPUs (AMD EPYC).", "Our DFT code, HSE06 single point with band energies (12 atoms, 64 k-points, bands at 1 k-point): 2.4 min on 16 vCPUs (Intel Xeon).", "Our DFT code, r²SCAN single point with band energies (12 atoms, 64 k-points, bands at 4 k-points): 34 s on 4 vCPUs (Intel Xeon).", "Our DFT code, r²SCAN DFPT permittivity and Born charges with their ground state (12 atoms, 36 k-points): 4.0 min on 16 vCPUs (Intel Xeon).", "Our DFT code, r²SCAN DFPT Γ-point phonons with their ground state (12 atoms, 36 k-points): 17 min on 16 vCPUs (Intel Xeon).", "pydefect, finite-size charge corrections, 13 runs: 2 to 3 s each on 4 vCPUs, summing to 32 s.", "Its runs, timed or not, include those on the perfect crystal, and the semilocal search for the defect's structures."]}}